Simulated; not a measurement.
{"formula": "Sr3In2Sn", "space_group": "Cmmm", "property": "Bader charges", "method": {"name": "r²SCAN, with Bader's analysis of the density", "program": "our DFT code", "known_error": "In our tests on over 100 crystals, our DFT code's and VASP's mean charges of an element differed by 0.01 e in the median, and by about 0.3 e at most, in perchlorates, where our DFT code's match a calculation with all the electrons."}, "notes": ["A Bader charge is not an oxidation state: in a salt it's usually smaller, and in an alloy it also counts how the atoms share the space.", "Our own script averages the atoms' charges, and gives any maximum of the density on a bond between two like atoms of a non-metal or metalloid to those atoms.", "Electrons between the atoms, as in an electride, count as an atom's unless the density has a maximum there.", "The values leave out spin–orbit coupling."], "values": {"mean_charges_e": {"Sr": 1.29, "In": -1.11, "Sn": -1.66}, "mean_basin_volumes_Å3": {"Sr": 21.7, "In": 43.2, "Sn": 48.4}}, "structure": {"cell": {"a": 5.756, "b": 17.725, "c": 3.913}, "sites": [["Sr", "2a", 0, 0, 0], ["Sr", "4i", 0, 0.3405, 0], ["In", "4j", 0, 0.1814, 0.5], ["Sn", "2c", 0.5, 0, 0.5]], "relaxed_in": "r²SCAN", "starting_structure": "a calculated one from the Alexandria database"}, "ground_state": {"method": "r²SCAN", "program": "our DFT code", "energy_above_hull_meV_per_atom": 96, "magnetic_order": "none"}, "run_times": {"this_property": ["Our DFT code, r²SCAN single point with Bader charges (6 atoms, 432 k-points): 18 s on 4 vCPUs (AMD EPYC)."]}}